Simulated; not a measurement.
{"formula": "MgV2Ir3", "space_group": "P4/mmm", "property": "optical response and colour of a metal", "method": {"name": "r²SCAN", "program": "dft", "known_error": "In our tests on 21 metals, its reflectance near 633 nm missed the measured one by 4 percentage points in the median, but by 19 to 28 in copper, TiN and AuAl₂, and in an earlier test by 38 in VN."}, "notes": ["The spectrum is that of independent particles, without local fields or spin–orbit coupling. The free electrons' damping isn't calculated, but taken as 0.1 eV. The transitions between bands are smeared by 0.1 eV, and their lifetimes, which would smooth peaks and dips, are left out.", "A reflectance is a flat surface's at normal incidence, and the colour is that of its mirror reflection in daylight. They and ε are means over polarisations. The film is free-standing and has that mean ε, and the sunlight is AM1.5G. The sphere is far smaller than the wavelength, and a value for a range is a mean over photon energy.", "These are the figures of the magnetic order that is given, and can change much with that order. The plasma energy and colour can be far off if the moments are false.", "The lowest plasmon is taken as the first energy at which ε₁ rises through zero with an ε₂ under 2, or under 5 if that zero is sharp. The strongest peak of energy loss can lie far higher. Over 8 eV ε₁ often grazes zero, so the plasmon can be many eV wide, and another zero could have counted. Its energy hasn't been tested against measurement.", "The remaining notes are on the crystal's structure and ground state.", "r²SCAN can give a metal moments that are too large, or that the real one lacks, and can choose the wrong order."], "values": {"unscreened_plasma_energy_of_free_electrons_eV": 5.1, "least_unscreened_plasma_energy_over_polarisations_eV": 3.69, "polarisation_of_plasmon_and_onset": "across c", "lowest_plasmon_eV": 13.75, "interband_onset_eV": null, "reflectance_percent": {"450 nm": 59, "550 nm": 59, "633 nm": 61, "650 nm": 61}, "permittivity_at_633_nm": {"ε1": 0.75, "ε2": 29}, "interband_ε2": {"0.5 eV": 66, "0.75 eV": 48, "1 eV": 36, "1.25 eV": 36, "1.5 eV": 36, "2 eV": 29, "3 eV": 24, "5 eV": 10}, "colour_CIELAB": {"L*": 81, "a*": 1, "b*": 0, "C*": 1}, "sunlight_absorbed_by_an_opaque_piece_percent": 37, "daylight_through_a_10_nm_film_percent": 15, "width_of_hyperbolic_range_eV": 0.0, "absorption_of_a_small_sphere_in_water_um2_per_um3": {"400 to 700 nm": 10, "700 to 1350 nm": 3.8}, "mean_interband_ε2_from_800_to_2500_nm": 42}, "structure": {"cell": {"a": 2.839, "c": 10.571}, "sites": [["Mg", "1a", 0, 0, 0], ["V", "2g", 0, 0, 0.3314], ["Ir", "1d", 0.5, 0.5, 0.5], ["Ir", "2h", 0.5, 0.5, 0.181]], "relaxed_in": "r²SCAN", "starting_structure": "a calculated one from the Alexandria database"}, "ground_state": {"method": "r²SCAN", "program": "dft", "energy_above_hull_meV_per_atom": 22, "magnetic_order": "antiferromagnetic"}, "notes_on_the_results": {"notes": ["The free electrons' plasma energy is 5.10 eV (5.7 across c and 3.7 along c). The plasmon is given for light polarised across c, where the crystal conducts best. That polarisation's ε₁ first rises through zero at 1.04 eV, but with an ε₂ of 33 that is too damped to count as a plasmon. The lowest zero that is sharp, or has little loss, is the plasmon at 13.75 eV.", "For light polarised across c, the ε₂ of the transitions between bands is already over 1 at 0.3 eV, the lowest energy that is looked at, so no onset is given. A clear window, in which it stays under 1 just above the plasmon, is looked for only where the plasmon lies under 5 eV.", "At 633 nm, by axis, ε is 6.0 + 32i across c and −9.7 + 24i along c. Depending on the polarisation, it reflects 58% across c and 65% along c, a contrast of 7 points.", "The absorption of a small sphere of it in water has no strong, clear peak between 0.5 and 5 eV, but rises to 49 μm² per μm³ by 5 eV. The sphere's plasmon needs ε₁ near −3.5 and a small ε₂.", "From 1.04 eV to 2.67 eV, ε₁ is negative for one polarisation and positive for another. But to count as hyperbolic it has to be larger in size than ε₂ in both, and no such range is 0.05 eV wide. Within that stretch it comes nearest at 1.60 eV, where ε is 9.9 + 31i across c and −17 + 47i along c."]}, "run_times": {"this_property": ["r²SCAN single point with independent-particle optics (12 atoms, 576 k-points, 288-point k-mesh for the optics, 193 bands, k·p interpolation between the k-points, spin-polarised): 2.0 min on 16 vCPUs (AMD EPYC)."]}}